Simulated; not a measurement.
{"material": "NiGa on CdTe(001)", "family": "semiconductors under one contact", "design": {"semiconductor": "CdTe", "face": "(001)", "contact": "NiGa"}, "name": "NiGa on CdTe(001)", "semiconductor": "CdTe", "semiconductor_face": "(001)", "contact": "NiGa", "contact_structure": "CsCl type", "contact_space_group": "Pm-3m", "spin": "none, so any magnetic order is left out", "terminating_element": null, "segregated_element": null, "method": "Periodic cells of alternating semiconductor and contact, each with two interfaces and its own orientation of the contact, which takes the strain. The learned potential PET-MAD chose each cell's endings and arrangement. Our DFT code then relaxed all but the semiconductor's middle in r²SCAN (PAW, 480 eV). A barrier joins r²SCAN's Fermi level to the bulk's HSE06 band edges through the electrostatic potential in that middle, with spin–orbit coupling in the valence edge. It and the interface energy are means of the cell's two interfaces. The interface energy is against the bulk semiconductor and the strained contact, whose strain energy is the learned potential's, at the chemical potentials given, which are in the middle of any range that is left free, and against the pure element for any added atoms. That with no reservoir has each cell at the potentials that favour it least, of those that the two crystals allow. A relaxation has settled once its forces are under 0.12 eV/Å and the next step promises under 0.03 eV, or once they are under 0.35 eV/Å and two steps have gained under 0.03 eV.", "check_against_measurements": {"summary": "The calculated electron barriers were compared with 84 published values, for cleanly laid metals and a few silicides on 16 semiconductors, and their difference between two semiconductors under one contact was 0.42 eV off (root mean square), or 0.38 eV without two partly finished cases. Diamond, SiC, GaN and ZnO were then set aside, as their barriers had been 0.6 to 1.2 eV off in separate checks of changing the contact, and on the other eleven it was 0.30 eV off, against 0.58 eV for predicting none, with barriers that were 0.16 eV too low on average, and nearly 0.4 eV on ZnS, ZnTe and CdTe. The difference between two contacts on one III–V crystal was worse than predicting none, and so was that between two nitrides or other such compounds on Si or Ge. On Ge, counting a later comparison, six of the seven contacts that were calculated under 0.35 eV measure 0.49 to 0.60. The ordered alloys, InAs, GaSb, AlSb, AlP, BP, BAs, BeTe, CdSe, the polar faces of CdS, compound contacts on any of these but Si and Ge, hole barriers, interface energies and the effect of changing the face are unchecked.", "properties": {"electron barrier": {"bar": "missed, with an error in a change of 0.42 eV, against a bar of 0.40 and 1.50 for predicting no change, once two partly finished cases are counted", "least_change_taken_as_resolved": "0.45 eV"}}, "failed": {"a barrier's change between two contacts on one III–V crystal": "an error in a change of 0.22 eV, against a bar of 0.40 and 0.17 for predicting no change", "a barrier's change between two nitrides or other such compounds on Si or Ge": "an error in a change of 0.36 eV, against a bar of 0.40 and 0.26 for predicting no change"}}, "notes": ["with one cell, the barrier is that of the arrangement found, and another search could give a different one", "every interface is clean and at 0 K; the search lets the outer 3 to 4 Å of each crystal mix, which for a reactive metal can take up most or all of the contact, as that may be only 11 Å thick", "the search is short and can miss the lowest arrangement, and the barriers have no image lowering or band bending", "the k-mesh is shifted to leave out the zone's centre, so states at a band's very edge aren't sampled; a negative barrier means that the Fermi level lies in the band, and its size is rough", "VASP supplied the band edges' small steps from the k-mesh to the true extrema, and the spin–orbit shift"], "caution": "Some of these results are doubtful; see the notes after them.", "electron_barrier_eV": 0.93, "hole_barrier_eV": 0.32, "hse06_band_gap_eV": 1.24, "interface_energy_J_per_m2": 1.05, "interface_energy_with_no_reservoir_J_per_m2": 1.33, "values_are": "means over the cells", "cells_without_a_result": 0, "barrier_standard_error_eV": 0.14, "barrier_standard_error_is": "from the 0.14 eV by which such a contact's cells usually scatter", "chemical_potentials_against_the_elements_eV": {"Cd": -0.57, "Te": -0.57, "Ni": -0.36, "Ga": -0.36}, "cells": [{"contact_face": "(100)", "contact_strains_percent": [1.9, 1.9], "area_angstrom2": 43.0, "formula": "Cd14Ga20Ni21Te16", "electron_barrier_eV": 0.93, "hole_barrier_eV": 0.32, "interface_energy_J_per_m2": 1.05, "k_mesh": [4, 4, 1], "largest_force_eV_per_angstrom": 0.03, "relaxation_settled": true, "thickest_mixed_layer_angstrom": 0.0, "contact_atoms": 41, "contact_atoms_over_3.6_angstrom_from_the_semiconductors": 29, "structure_from_the_learned_potential": {"lattice_angstrom": [[4.639, 4.639, 0.0], [-4.639, 4.639, 0.0], [1.319, 3.265, 36.512]], "species": ["Ni", "Ni", "Ni", "Ni", "Ni", "Ga", "Ga", "Ga", "Ga", "Ga", "Ni", "Ni", "Ni", "Te", "Cd", "Te", "Cd", "Te", "Te", "Cd", "Cd", "Te", "Te", "Cd", "Cd", "Te", "Te", "Cd", "Cd", "Te", "Te", "Cd", "Cd", "Te", "Te", "Cd", "Cd", "Te", "Te", "Cd", "Te", "Cd", "Te", "Ni", "Ni", "Ni", "Ga", "Ga", "Ga", "Ga", "Ga", "Ni", "Ni", "Ni", "Ni", "Ni", "Ga", "Ga", "Ga", "Ga", "Ga", "Ni", "Ni", "Ni", "Ni", "Ni", "Ga", "Ga", "Ga", "Ga", "Ga"], "cartesian_positions_angstrom": [[-0.931, 7.902, -15.531], [-1.828, 5.066, -15.515], [0.024, 1.36, -15.498], [0.966, 4.119, -15.473], [1.913, 6.865, -15.445], [-0.838, 3.185, -14.057], [1.795, 2.269, -14.057], [-3.764, 4.169, -14.044], [0.101, 5.953, -14.037], [2.833, 5.096, -14.024], [-1.83, 5.049, -12.954], [-0.991, 7.727, -12.905], [1.9, 7.09, -12.724], [2.587, 4.77, -11.317], [-0.12, 6.068, -10.978], [-2.263, 4.038, -10.785], [0.043, 0.257, -9.268], [-0.042, 6.918, -8.233], [0.038, 2.745, -8.177], [-2.252, 2.3, -6.601], [2.256, 2.298, -6.548], [-2.32, 4.639, -4.92], [2.32, 4.639, -4.92], [4.639, 4.639, -3.28], [0.0, 4.639, -3.28], [0.0, 2.32, -1.64], [0.0, 6.959, -1.64], [2.32, 6.959, 0.0], [2.32, 2.32, 0.0], [-2.32, 4.639, 1.64], [2.32, 4.639, 1.64], [4.639, 4.639, 3.28], [0.0, 4.639, 3.28], [0.0, 2.32, 4.92], [0.0, 6.959, 4.92], [2.301, 6.901, 6.606], [2.301, 2.39, 6.544], [2.741, 4.605, 8.178], [-2.363, 4.692, 8.234], [0.254, 4.591, 9.269], [-0.613, 2.27, 10.787], [-3.222, 4.774, 10.978], [0.131, 6.695, 11.318], [-2.203, 2.738, 12.724], [-1.56, 5.638, 12.901], [0.4, 1.837, 12.958], [0.449, 6.447, 14.025], [-3.332, 4.543, 14.038], [-0.48, 3.769, 14.042], [2.26, 2.85, 14.057], [3.18, 5.478, 14.061], [-2.422, 2.728, 15.443], [-0.528, 8.316, 15.485], [1.356, 4.616, 15.499], [0.422, 1.834, 15.524], [-1.391, 5.577, 15.521], [3.202, 5.55, 16.872], [2.283, 2.763, 16.885], [-3.287, 4.613, 16.843], [0.418, 6.475, 16.89], [-0.528, 3.676, 16.841], [1.346, 4.612, 18.257], [0.426, 1.834, 18.246], [-0.498, 8.336, 18.289], [-1.442, 5.526, 18.251], [-2.384, 2.775, 18.238], [3.198, 5.553, 19.632], [2.29, 2.74, 19.661], [-3.286, 4.63, 19.668], [0.413, 6.47, 19.648], [-0.517, 3.691, 19.616]]}, "structure_relaxed_in_r2scan": {"lattice_angstrom": [[4.639, 4.639, 0.0], [-4.639, 4.639, 0.0], [1.328, 3.261, 36.447]], "species": ["Ni", "Ni", "Ni", "Ni", "Ni", "Ga", "Ga", "Ga", "Ga", "Ga", "Ni", "Ni", "Ni", "Te", "Cd", "Te", "Cd", "Te", "Te", "Cd", "Cd", "Te", "Te", "Cd", "Cd", "Te", "Te", "Cd", "Cd", "Te", "Te", "Cd", "Cd", "Te", "Te", "Cd", "Cd", "Te", "Te", "Cd", "Te", "Cd", "Te", "Ni", "Ni", "Ni", "Ga", "Ga", "Ga", "Ga", "Ga", "Ni", "Ni", "Ni", "Ni", "Ni", "Ga", "Ga", "Ga", "Ga", "Ga", "Ni", "Ni", "Ni", "Ni", "Ni", "Ga", "Ga", "Ga", "Ga", "Ga"], "cartesian_positions_angstrom": [[-0.944, 7.885, -15.526], [-1.83, 5.086, -15.493], [0.007, 1.354, -15.446], [0.961, 4.113, -15.443], [1.921, 6.856, -15.449], [-0.857, 3.183, -14.056], [1.768, 2.274, -14.047], [-3.749, 4.152, -14.031], [0.109, 5.959, -14.041], [2.819, 5.081, -14.028], [-1.822, 5.058, -12.941], [-0.998, 7.723, -12.918], [1.909, 7.06, -12.705], [2.571, 4.766, -11.331], [-0.139, 6.117, -10.984], [-2.239, 4.026, -10.796], [0.042, 0.254, -9.289], [-0.043, 6.92, -8.228], [0.046, 2.737, -8.19], [-2.234, 2.302, -6.596], [2.25, 2.298, -6.537], [-2.32, 4.639, -4.92], [2.32, 4.639, -4.92], [4.639, 4.639, -3.28], [0.0, 4.639, -3.28], [0.0, 2.32, -1.64], [0.0, 6.959, -1.64], [2.32, 6.959, 0.0], [2.32, 2.32, 0.0], [-2.32, 4.639, 1.64], [2.32, 4.639, 1.64], [4.639, 4.639, 3.28], [0.0, 4.639, 3.28], [0.0, 2.32, 4.92], [0.0, 6.959, 4.92], [2.302, 6.88, 6.599], [2.299, 2.394, 6.54], [2.728, 4.6, 8.2], [-2.367, 4.687, 8.236], [0.243, 4.6, 9.301], [-0.619, 2.243, 10.821], [-3.174, 4.779, 10.995], [0.115, 6.715, 11.347], [-2.225, 2.723, 12.725], [-1.57, 5.637, 12.924], [0.417, 1.823, 12.969], [0.434, 6.452, 14.046], [-3.329, 4.527, 14.064], [-0.493, 3.751, 14.048], [2.274, 2.874, 14.064], [3.184, 5.488, 14.081], [-2.429, 2.718, 15.461], [-0.528, 8.304, 15.488], [1.354, 4.633, 15.468], [0.443, 1.835, 15.527], [-1.4, 5.581, 15.526], [3.204, 5.543, 16.857], [2.282, 2.768, 16.871], [-3.277, 4.608, 16.833], [0.419, 6.474, 16.883], [-0.528, 3.682, 16.824], [1.336, 4.597, 18.234], [0.427, 1.838, 18.223], [-0.492, 8.342, 18.261], [-1.431, 5.539, 18.244], [-2.374, 2.764, 18.218], [3.191, 5.541, 19.6], [2.29, 2.745, 19.64], [-3.279, 4.625, 19.637], [0.425, 6.473, 19.619], [-0.519, 3.682, 19.59]]}}], "notes_on_the_results": {"notes": ["in cell 1 the two interfaces together are rich in the semiconductor's anions, as the search could choose among a face's endings and add atoms; a real contact with fewer to draw on could have another barrier", "the search could add or remove atoms at the chemical potentials given, as if from a reservoir, and the interface energy includes what that gained; had the two crystals been their only source, with pure elements left over, the same cells would give 1.33 J/m², or less if those elements reacted in turn", "the calculated gap is 0.2 to 0.4 eV narrower than the measured one"]}, "run_times": ["structure search with the learned potential PET-MAD (71 atoms): 542 s on 16 vCPUs (AMD EPYC).", "r²SCAN relaxation in our DFT code (71 atoms): 87 s on 16 vCPUs (Intel Xeon).", "r²SCAN single point in our DFT code (71 atoms): 214 s on 16 vCPUs (AMD EPYC)."]}